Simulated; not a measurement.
{"formula": "La2ZnCoO6", "space_group": "R-3", "property": "electronic permittivity and Born charges", "method": {"name": "HSE06 perturbation theory, with the ions held, on the structure from r²SCAN+U (U = 2.3 eV on Co), in its magnetic order", "program": "dft", "known_error": "In our tests of HSE06 on 15 magnetic insulators, beside four in which it gave no value or didn't finish, the electronic permittivity was typically 6% from the measured one, and no crystal's mean error was much over 10%, except in two compounds of Eu, whose values were 20 and 51% too high."}, "notes": ["The indices and the reflectance, at normal incidence, hold well below the gap and above the vibrations, and the polarisability is by Clausius and Mossotti's relation. A single permittivity is a mean over directions, and the single index and the reflectance follow from the mean electronic permittivity. The principal indices are listed lowest first, and the birefringence is their spread.", "Tensors have x along a and y in the plane of a and b, and a Born tensor is that of the atom at its site's listed position, with a row for each direction of the field.", "The structure's stability wasn't tested in HSE06.", "The remaining notes are on the crystal's structure and ground state.", "In our tests on oxides, the gap in r²SCAN with a U missed measured ones by 0.5 eV on average, and was about as often too wide as too narrow.", "r²SCAN+U can choose the wrong magnetic order, or give one to a crystal that really has none."], "values": {"electronic_permittivity": 6.09, "refractive_index": 2.47, "principal_refractive_indices": [2.45, 2.476, 2.476], "birefringence": 0.026, "reflectance_below_the_gap": 0.179, "electronic_polarisability_Å3_per_formula_unit": 17.4, "electronic_permittivity_tensor": [[6.13, 0, 0], [0, 6.13, 0], [0, 0, 6.0]], "born_charges_e": [{"site": "La", "mean": 4.28, "tensor": [[4.41, 0.26, 0], [-0.26, 4.41, 0], [0, 0, 4.01]]}, {"site": "Zn", "mean": 3.13, "tensor": [[3.17, -0.3, 0], [0.3, 3.17, 0], [0, 0, 3.04]]}, {"site": "Co", "mean": 3.27, "tensor": [[3.17, 0.15, 0], [-0.15, 3.17, 0], [0, 0, 3.46]]}, {"site": "O", "mean": -2.49, "tensor": [[-2.38, -0.53, 0.48], [-0.41, -2.67, 0.4], [0.46, 0.6, -2.42]]}]}, "structure": {"cell": {"a": 5.52, "c": 13.186}, "sites": [["La", "6c", 0, 0, 0.2506], ["Zn", "3a", 0, 0, 0], ["Co", "3b", 0, 0, 0.5], ["O", "18f", 0.0161, 0.449, 0.2478]], "relaxed_in": "r²SCAN+U (U = 2.3 eV on Co)", "starting_structure": "a calculated one from the Materials Project"}, "ground_state": {"method": "r²SCAN+U", "program": "dft", "energy_above_hull_meV_per_atom": 0, "magnetic_order": "antiferromagnetic"}, "run_times": {"this_property": ["HSE06 single point (20 atoms, 25 k-points, spin-polarised): 2.2 min on 16 vCPUs (Intel Xeon).", "HSE06 DFPT permittivity and Born charges with their ground state (20 atoms, 25 k-points, further k-points of its own for the field's response, spin-polarised): 3.5 min on 32 vCPUs (Intel Xeon).", "Together these used 2.5 vCPU-hours."]}}